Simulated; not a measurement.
{"reaction": "[Ti(H₂O)₆]³⁺ + C₂H₃O₂⁻ ⇌ [Ti(C₂H₃O₂)(H₂O)₅]²⁺ + H₂O", "what": "Binding of C₂H₃O₂⁻, to give Ti(III) with 1 × acetate, at a net charge of +2", "ligand": {"name": "acetate", "as_a_neutral_molecule": "C₂H₄O₂", "SMILES_without_its_movable_protons,_and_with_its_donors_numbered": "[O-:1]C(C)=[O:2]"}, "about": "An equilibrium in water at 25 °C and infinite dilution, of the sort that decides what wet etches, cleans and polishes dissolve and keep in solution. A complex here has one central atom, and is given in its lowest form found, with whatever number of bound waters that has. Ions and ligands are crossed to fill series, so many of these species would really precipitate, polymerise or react further, or form too slowly to be seen, and none of that is considered.", "series": ["Binding of C₂H₃O₂⁻, to give M(III) with 1 × acetate, at a net charge of +2", "Binding of L, with a charge of −1, to give Ti(III) with 1 × L, at a net charge of +2", "Binding of C₂H₃O₂⁻, to give Ti(III) with n × acetate, at a net charge of +3 − n"], "method": {"solvent": "There are two models of the water, both inside a continuum. The fuller one gives each solute 12 explicit outer waters, beyond any that are bound to its centre. The other has no outer waters. The continuum has no hydrogen bonds, and hydrates small or highly charged ions too weakly, so without outer waters a reaction that neutralises charge is often too favourable by many powers of ten.", "structures": "The learned potential OrbMol-v2, with a cheap continuum and corrections from DFT, searched the number of bound waters, the donors, the protons' places, the shape and the conformation. The lowest forms were then relaxed in B3LYP-D4 by PySCF, in C-PCM water with SMD's radii, with def2-SVP on H to F, def2-TZVP on heavier atoms (less the main groups' f functions), and diffuse functions on N, chalcogens and halogens. They were ranked by their free energy in ωB97M-V, the main method, less 8 kJ/mol for each bound water, which is our estimate of its gain from outer waters. The lowest was given outer waters, as were any close second and any likely form with one or two more bound waters, which may last only among outer ones. The lowest of those was then taken, by that method and the potential's vibrations, or by DFT's own where those were in doubt. It's used in every method. The model with no outer waters uses the form from which that cluster was begun, which needn't be its own lowest. Except under its clusters, a species is described below as it is with no outer waters.", "outer_waters": "The learned potential searched about 250 arrangements of the outer waters on that form, and B3LYP-D4 relaxed the whole of the likeliest cluster in which the solute keeps its protons and ligands. Its vibrations are from one-sided differences of DFT's forces, less the potential's estimate of their anharmonic error. A solute X has the chemical potential of X(H₂O)₁₂, less that of (H₂O)₁₂ at a twelfth of the liquid's concentration. One minimum so stands for the liquid's many arrangements. Bound waters may come off as it relaxes, which leaves more than 12 outer ones, and those further ones are subtracted at water's own chemical potential. The solute's conformation isn't searched again among the waters, so it may keep an inner hydrogen bond that they would really open. A free ligand, or an ion with only water's ligands, usually has the mean of two or three independent searches. Any CCSD(T) value with outer waters is ωB97M-V's, plus what CCSD(T) changes in the reaction without them, in which each proton is for this counted as H₃O⁺ less H₂O. There is none if a species has another form among the waters.", "free_energies": "All methods share the terms for nuclear motion: a rigid rotor with B3LYP-D4's unscaled harmonic vibrations, from differences of its forces, with Grimme's free-rotor entropy for modes under about 100 cm⁻¹. Small imaginary wavenumbers, which waters' nearly free turns often give, count as real. The terms include the spin's multiplicity and the symmetry number, which for a complex and its clusters is that of its donors on the nearest ideal polyhedron, halved if it's chiral and its ligand isn't. A linear complex has the whole molecule's, if that is larger. Other forms, conformers and orbital degeneracy aren't counted. Solutes are at 1 mol/L, and water is the pure liquid.", "stand_ins": "So it searched again, with a closed-shell element standing in for the centre, for the outer waters of [Ti(H₂O)₆]³⁺, and for the outer waters of [Ti(C₂H₃O₂)(H₂O)₅]²⁺. DFT relaxed both results with the real element, and the second was taken if it was clearly lower or a new form.", "further_searches": "DFT also relaxed a form of [Ti(C₂H₃O₂)(H₂O)₅]²⁺ that was taken from a like ion or from a second search, and compared it with outer waters.", "energies": "Final energies are single points by PySCF, in the def2-TZVPD basis with density fitting, in SMD's continuum of water at 25 °C, with SMD18's radii for Br and I and at least 2 Å for each metal. Elements past Kr have def2's scalar-relativistic core potentials, and there is no other relativity, no spin–orbit coupling and no counterpoise correction. The second continuum is C-PCM, with 1.2 times the van der Waals radii (1.32 Å for H, and at least 2.4 Å for metals) and no surface tensions. The values in a vacuum are on the same structures. There most ions with two or more negative charges don't bind their last electrons, which only the basis holds in. Open shells are unrestricted. Several fillings of the centre's open shell were tried where its levels lie close.", "water": "With outer waters, a water molecule's chemical potential is the step from (H₂O)₁₂ to (H₂O)₁₃, by the means of about 16 searches of each. Without them, it's that of one molecule in the continuum, at 55.34 mol/L.", "properties": "Charges, spins and Wiberg's bond orders are of ωB97M-V's orbitals in SMD, in intrinsic atomic orbitals that are built on the free atoms' Hartree–Fock orbitals. The frontier levels are that calculation's too, where the lowest empty one is often a diffuse state, and the dipole is about the centre of mass.", "tests": "Of 464 species that were searched again with twice the starts, 13 came out over 14 kJ/mol lower with outer waters, which is 2.5 powers of ten in a constant, and 13 as much higher. The largest fall was 25 kJ/mol. Of 925 searches of outer waters on ions that had several, 1 ended over 25 kJ/mol above their middle one, or the lower of two. Such a stray is left out, but wouldn't be noticed in a complex with a ligand, which nearly always has only one. In 189 reactions with no outer waters, ωB97M-V/def2-QZVPPD was 2.9 kJ/mol from the main method on average (4.2% of their free energies' mean size). In 189 reactions with no outer waters, ωB97M-V by Psi4 was 0.9 kJ/mol from the main method on average (1.3% of their free energies' mean size).", "runs": "The runs below include those on rival forms, whose warnings needn't apply to the forms that are used."}, "results": [{"model": "with 12 outer waters", "equation": "[Ti(H₂O)₆]³⁺ + C₂H₃O₂⁻ ⇌ [Ti(C₂H₃O₂)(H₂O)₅]²⁺ + H₂O", "known_error": "Against 553 binding constants that were measured, or follow from measured constants, ωB97M-V's values with 12 outer waters were 2.5 powers of ten off on average (50% of their mean size), with a mean error of +1.8. The other methods' average misses were: PBE0-D3(BJ) 3.3, r²SCAN-D4 2.9, CCSD(T) 2.5 (on 131). Between like-charged cases that differ only in the ion or the ligand, the 2741 changes were off by 67% of their measured mean size, and 92% of the 1754 of a power of ten or more had the right sign. Within one oxidation state, the 2708 changes were off by 67% of their measured mean size, and 92% of the 1736 of a power of ten or more had the right sign. The check of ωB97M-V, whose marks were 2 powers of ten, 50% and 85%, was missed. For the 270 with a ligand that we class, like this one, as binding by one donor, the mean error was +0.3, with a standard deviation of 1.9. For the 51 with this case's charges, the mean error was +0.3, with a standard deviation of 2.1. For the 17 with this ligand, the mean error was +0.6, with a standard deviation of 1.3. Too few have this ion to give an error for those.", "scatter": "Independent searches of one solute's outer waters scatter by about 6 kJ/mol, which here is a standard deviation of about 1.4 in the value.", "log₁₀ K of binding": {"ωB97M-V": 4.3, "PBE0-D3(BJ)": 2.6, "r²SCAN-D4": 4.1}, "agreement": "The 3 methods agree in sign, and span 1.7, or 40% of ωB97M-V's value. They share the structures and the model of the water, whose errors aren't in that spread."}, {"model": "with no outer waters", "equation": "[Ti(H₂O)₆]³⁺ + C₂H₃O₂⁻ ⇌ [Ti(C₂H₃O₂)(H₂O)₅]²⁺ + H₂O", "known_error": "Against 553 binding constants that were measured, or follow from measured constants, ωB97M-V's values with no outer waters were 9.3 powers of ten off on average (185% of their mean size), with a mean error of +9.3. The other methods' average misses were: PBE0-D3(BJ) 10.0, r²SCAN-D4 10.1, LC-ωPBE-D3(BJ) 10.4, CCSD(T) 9.1 (on 188). Between like-charged cases that differ only in the ion or the ligand, the 2741 changes were off by 121% of their measured mean size, and 93% of the 1754 of a power of ten or more had the right sign. Within one oxidation state, the 2708 changes were off by 120% of their measured mean size, and 93% of the 1736 of a power of ten or more had the right sign. The check of ωB97M-V, whose marks were 2 powers of ten, 50% and 85%, was missed. For the 270 with a ligand that we class, like this one, as binding by one donor, the mean error was +6.9, with a standard deviation of 5.1. For the 51 with this case's charges, the mean error was +10.5, with a standard deviation of 5.4. For the 17 with this ligand, the mean error was +5.8, with a standard deviation of 2.4. Too few have this ion to give an error for those.", "log₁₀ K of binding": {"ωB97M-V": 14.6, "PBE0-D3(BJ)": 14.2, "r²SCAN-D4": 16.2, "LC-ωPBE-D3(BJ)": 13.8}, "agreement": "The 4 methods agree in sign, and span 2.4, or 16% of ωB97M-V's value. They share the structures and the model of the water, whose errors aren't in that spread.", "in_another_continuum": {"ωB97M-V in C-PCM": 24.0}}], "free_energy's_parts_kJ_per_mol": {"ωB97M-V energy in a vacuum": -1399.7, "ωB97M-V SMD solvation": 1290.3, "B3LYP-D4 nuclear motion, with spin and symmetry": 26.0, "total with no outer waters": -83.4, "ωB97M-V change to the model with outer waters": 58.7, "total with 12 outer waters": -24.7}, "species": [{"species": "[Ti(H₂O)₆]³⁺", "spin": "doublet", "spins_tried": ["doublet"], "ωB97M-V_⟨S²⟩": 0.751, "coordination_number": 6, "shape": "octahedral", "bonds_to_the_centre": [{"donor": "H₂O", "B3LYP-D4_lengths_Å": [2.049, 2.05, 2.05, 2.051, 2.058, 2.061], "ωB97M-V_bond_orders": [0.42, 0.42, 0.42, 0.42, 0.42, 0.42]}], "ωB97M-V_charges_e": {"Ti": 1.53, "H₂O, on average": 0.25}, "ωB97M-V_spin_on_the_centre": 0.99, "most_positive_proton": {"on": "O", "ωB97M-V_charge_e": 0.458, "B3LYP-D4_bond_length_Å": 0.973}, "ωB97M-V_levels_eV": {"highest filled": -10.042, "lowest empty": -0.329}, "ωB97M-V_dipole_D": 1.3, "ωB97M-V_SMD_solvation_energy_kJ_per_mol": -1933.4, "B3LYP-D4_zero_point_energy_kJ_per_mol": 383.9, "symmetry_number": 24, "searched": {"relaxations by the learned potential": 396, "constitutions ranked by DFT": 10, "forms that DFT began to relax": 12}, "other_forms": [{"form": "[Ti(H₂O)₇]³⁺", "spin": "doublet", "shape": "capped trigonal prismatic", "donors": {"H₂O": 7}, "free_energy_above_it_with_no_outer_waters_kJ_per_mol": {"ωB97M-V": 19.2, "PBE0-D3(BJ)": 24.2, "r²SCAN-D4": 16.5, "LC-ωPBE-D3(BJ)": 26.6}}], "forms_compared_with_outer_waters": {"about": "Each is from its own search, and as DFT left it. Their free energies are by ωB97M-V and the learned potential's vibrations, and are unsure by about 10 kJ/mol. ", "forms": [{"form": "[Ti(H₂O)₆]³⁺", "spin": "doublet", "shape": "octahedral", "donors": {"H₂O": 6}, "free_energy_kJ_per_mol": 0}, {"form": "[Ti(H₂O)₇]³⁺", "spin": "doublet", "shape": "capped trigonal prismatic", "donors": {"H₂O": 7}, "free_energy_kJ_per_mol": 13}]}, "its_clusters_with_outer_waters": [{"hydrogen_bonds_given_to_the_outer_waters": 11, "hydrogen_bonds_taken_from_them": 0, "ωB97M-V_charge_on_them_e": 0.97, "B3LYP-D4_bonds_to_the_centre_Å": {"H₂O": [2.027, 2.053, 2.065, 2.067, 2.072, 2.082]}, "ωB97M-V_chemical_potential_less_that_with_no_outer_waters_kJ_per_mol": -77.7}, {"hydrogen_bonds_given_to_the_outer_waters": 12, "hydrogen_bonds_taken_from_them": 2, "ωB97M-V_charge_on_them_e": 0.96, "B3LYP-D4_bonds_to_the_centre_Å": {"H₂O": [2.046, 2.059, 2.069, 2.07, 2.08, 2.103]}, "ωB97M-V_chemical_potential_less_that_with_no_outer_waters_kJ_per_mol": -73.4}]}, {"species": "C₂H₃O₂⁻", "spin": "singlet", "ωB97M-V_most_negative_donor's_charge_e": -0.8, "ωB97M-V_levels_eV": {"highest filled": -9.431, "lowest empty": 1.207}, "ωB97M-V_dipole_D": 5.56, "ωB97M-V_SMD_solvation_energy_kJ_per_mol": -301.2, "B3LYP-D4_zero_point_energy_kJ_per_mol": 126.5, "symmetry_number": 1, "searched": {"relaxations by the learned potential": 132, "constitutions ranked by DFT": 1, "forms that DFT began to relax": 1}, "its_clusters_with_outer_waters": [{"hydrogen_bonds_given_to_the_outer_waters": 0, "hydrogen_bonds_taken_from_them": 5, "ωB97M-V_charge_on_them_e": -0.38, "ωB97M-V_chemical_potential_less_that_with_no_outer_waters_kJ_per_mol": -10.3}, {"hydrogen_bonds_given_to_the_outer_waters": 0, "hydrogen_bonds_taken_from_them": 6, "ωB97M-V_charge_on_them_e": -0.39, "ωB97M-V_chemical_potential_less_that_with_no_outer_waters_kJ_per_mol": -15.6}, {"hydrogen_bonds_given_to_the_outer_waters": 0, "hydrogen_bonds_taken_from_them": 5, "ωB97M-V_charge_on_them_e": -0.39, "ωB97M-V_chemical_potential_less_that_with_no_outer_waters_kJ_per_mol": -14.6}]}, {"species": "[Ti(C₂H₃O₂)(H₂O)₅]²⁺", "spin": "doublet", "spins_tried": ["doublet"], "ωB97M-V_⟨S²⟩": 0.752, "coordination_number": 7, "shape": "pentagonal bipyramidal", "opposite_each_other": ["H₂O and H₂O", "H₂O and H₂O", "H₂O and carboxyl O of C₂H₃O₂"], "bonds_to_the_centre": [{"donor": "carboxyl O of C₂H₃O₂", "B3LYP-D4_lengths_Å": [2.128, 2.131], "ωB97M-V_bond_orders": [0.39, 0.39]}, {"donor": "H₂O", "B3LYP-D4_lengths_Å": [2.087, 2.088, 2.117, 2.123, 2.161], "ωB97M-V_bond_orders": [0.38, 0.37, 0.37, 0.37, 0.32]}], "ωB97M-V_charges_e": {"Ti": 1.46, "C₂H₃O₂": -0.5, "H₂O, on average": 0.21}, "ωB97M-V_spin_on_the_centre": 0.99, "most_positive_proton": {"on": "O", "ωB97M-V_charge_e": 0.447, "B3LYP-D4_bond_length_Å": 0.972}, "ωB97M-V_levels_eV": {"highest filled": -9.262, "lowest empty": 0.294}, "ωB97M-V_dipole_D": 12.47, "ωB97M-V_SMD_solvation_energy_kJ_per_mol": -913.5, "B3LYP-D4_zero_point_energy_kJ_per_mol": 458.6, "symmetry_number": 2, "searched": {"relaxations by the learned potential": 176, "constitutions ranked by DFT": 18, "forms that DFT began to relax": 9}, "other_forms": [{"form": "[Ti(C₂H₃O₂)(H₂O)₆]²⁺", "spin": "doublet", "shape": "square antiprismatic", "donors": {"carboxyl O of C₂H₃O₂": 2, "H₂O": 6}, "free_energy_above_it_with_no_outer_waters_kJ_per_mol": {"ωB97M-V": 23.7, "PBE0-D3(BJ)": 29.4, "r²SCAN-D4": 21.9, "LC-ωPBE-D3(BJ)": 31.5}}, {"form": "[Ti(C₂H₄O₂)(OH)(H₂O)₄]²⁺", "spin": "doublet", "shape": "octahedral", "donors": {"carboxyl O of C₂H₄O₂": 1, "H₂O": 4, "OH": 1}, "the_ligands'_movable_protons_are_on": {"carboxyl O": 1}, "free_energy_above_it_with_no_outer_waters_kJ_per_mol": {"ωB97M-V": 17.1, "PBE0-D3(BJ)": 13.9, "r²SCAN-D4": 19.1, "LC-ωPBE-D3(BJ)": 16.0}}, {"form": "[Ti(C₂H₃O₂)(H₂O)₅]²⁺", "spin": "doublet", "shape": "octahedral", "donors": {"carboxyl O of C₂H₃O₂": 1, "H₂O": 5}, "free_energy_above_it_with_no_outer_waters_kJ_per_mol": {"ωB97M-V": 0.8, "PBE0-D3(BJ)": -6.0, "r²SCAN-D4": 2.0, "LC-ωPBE-D3(BJ)": -3.0}}], "B3LYP-D4_harmonic_wavenumbers_cm⁻¹": "50 66 69 84 108 120 131 139 146 162 164 184 201 219 224 235 239 249 266 270 281 315 321 348 362 391 404 420 430 490 570 599 608 616 627 655 704 983 1011 1048 1350 1386 1417 1506 1527 1545 1576 1577 1578 1585 3045 3133 3175 3735 3736 3736 3737 3741 3810 3814 3815 3819 3823", "B3LYP-D4_atoms_Å": "Ti 0.000 0.000 0.000; O -1.002 0.740 -1.725; C -1.061 1.918 -1.244; C -1.740 3.036 -1.959; O -0.529 2.062 -0.096; H -1.343 4.005 -1.629; H -1.635 2.916 -3.045; H -2.814 2.994 -1.710; O -1.835 -0.448 0.888; O 0.865 -1.675 1.055; O -0.227 -1.659 -1.295; O 1.855 0.409 -0.867; O 0.653 0.864 1.826; H 0.341 -2.437 -1.174; H 1.825 -1.688 1.209; H 2.680 0.032 -0.521; H -2.568 0.189 0.918; H 0.718 1.832 1.874; H -0.338 -1.513 -2.249; H -1.908 -1.013 1.676; H 0.452 -1.956 1.890; H 1.395 0.495 2.332; H 2.068 1.280 -1.241", "forms_compared_with_outer_waters": {"about": "Each is from its own search, and as DFT left it. Their free energies are by ωB97M-V and the learned potential's vibrations, and are unsure by about 10 kJ/mol. ", "forms": [{"form": "[Ti(C₂H₃O₂)(H₂O)₅]²⁺", "spin": "doublet", "shape": "pentagonal bipyramidal", "donors": {"carboxyl O of C₂H₃O₂": 2, "H₂O": 5}, "free_energy_kJ_per_mol": 0}, {"form": "[Ti(C₂H₃O₂)(H₂O)₅]²⁺", "spin": "doublet", "shape": "octahedral", "donors": {"carboxyl O of C₂H₃O₂": 1, "H₂O": 5}, "free_energy_kJ_per_mol": 1}]}, "its_clusters_with_outer_waters": [{"hydrogen_bonds_given_to_the_outer_waters": 10, "hydrogen_bonds_taken_from_them": 4, "ωB97M-V_charge_on_them_e": 0.62, "B3LYP-D4_bonds_to_the_centre_Å": {"carboxyl O of C₂H₃O₂": [2.159, 2.237], "H₂O": [2.045, 2.101, 2.11, 2.127, 2.164]}, "ωB97M-V_chemical_potential_less_that_with_no_outer_waters_kJ_per_mol": -39.4}], "the_first_cluster's_B3LYP-D4_atoms_Å": "Ti 0.000 0.000 0.000; O -1.484 0.055 -1.568; C -1.536 1.327 -1.618; C -2.487 2.042 -2.519; O -0.755 1.936 -0.829; H -2.068 3.006 -2.836; H -2.744 1.421 -3.386; H -3.408 2.240 -1.945; O -1.522 -0.281 1.336; O 1.326 -1.070 1.333; O -0.138 -1.963 -0.738; O 1.644 0.262 -1.297; O 0.731 1.551 1.259; H 0.450 -2.733 -0.533; H 2.130 -1.361 0.837; H 2.343 -0.421 -1.184; H -2.235 0.406 1.456; H 0.075 2.250 1.537; H -0.888 -2.273 -1.296; H -1.840 -1.180 1.645; H 0.957 -1.896 1.754; H 1.247 1.309 2.072; H 2.074 1.155 -1.228; O 2.105 0.635 3.391; H 3.045 0.874 3.408; H 2.057 -0.186 2.859; O 0.352 -3.356 2.330; H 0.564 -3.604 3.242; H -0.632 -3.217 2.294; O -2.411 -2.407 -2.194; H -2.412 -2.707 -3.116; H -2.374 -1.427 -2.220; O -2.244 -2.710 2.064; H -2.738 -3.126 1.311; H -2.834 -2.761 2.854; O -0.768 4.647 -0.441; H -0.716 3.704 -0.728; H 0.115 5.010 -0.608; O -1.048 3.439 1.966; H -0.952 4.068 1.207; H -0.873 3.946 2.773; O 1.485 -4.010 -0.071; H 1.145 -4.025 0.854; H 1.304 -4.884 -0.448; O -3.894 -2.817 4.260; H -3.620 -3.478 4.916; H -3.913 -1.980 4.752; O 2.431 2.750 -0.682; H 1.927 2.553 0.135; H 3.347 2.877 -0.393; O -3.582 -3.734 -0.066; H -3.424 -4.680 -0.203; H -3.210 -3.294 -0.866; O -3.198 1.763 1.577; H -3.803 1.753 2.333; H -2.517 2.444 1.793; O 3.208 -1.879 -0.459; H 2.807 -2.777 -0.461; H 4.157 -1.999 -0.305"}], "run_times": ["a search by a learned potential (OrbMol-v2, with a cheap continuum), with single points by B3LYP-D4 in C-PCM water in PySCF, 4 runs (3 to 22 atoms): 18 to 247 s each on 8 vCPUs (AMD EPYC, Intel Xeon).", "relaxation of the likeliest forms by B3LYP-D4 in C-PCM water, in PySCF, 3 runs (22 to 23 atoms): 957 to 2,332 s each on 8 vCPUs (AMD EPYC, Intel Xeon).", "a search by a learned potential (OrbMol-v2, with a cheap continuum), with single points and forces by B3LYP-D4 in C-PCM water in PySCF, 2 runs (22 to 26 atoms): 231 to 941 s each on 8 vCPUs (AMD EPYC).", "relaxation of the likeliest forms by B3LYP-D4 in C-PCM water, in PySCF, 2 runs (3 to 7 atoms): 17 to 29 s each on 4 vCPUs (AMD EPYC).", "vibrations by B3LYP-D4 in C-PCM water, in PySCF, 2 runs (3 to 7 atoms): 5 to 31 s each on 4 vCPUs (AMD EPYC).", "def2-TZVPD single points in PySCF, in four functionals in SMD water, and in ωB97M-V also in C-PCM and a vacuum, 12 runs (3 to 26 atoms): 11 to 1,516 s each on 4 vCPUs (AMD EPYC, Intel Xeon).", "vibrations by B3LYP-D4 in C-PCM water, in PySCF, 7 runs (19 to 26 atoms): 413 to 1,284 s each on 16 vCPUs (AMD EPYC, Intel Xeon).", "a search of outer waters by a learned potential (OrbMol-v2, with a cheap continuum), 9 runs (43 to 59 atoms): 577 to 1,541 s each on 32 vCPUs (AMD EPYC).", "relaxation with outer waters by B3LYP-D4 in C-PCM water, in PySCF, 11 runs (43 to 58 atoms): 378 to 2,531 s each on 16 vCPUs (AMD EPYC, Intel Xeon).", "a search of outer waters by a learned potential (OrbMol-v2, with a cheap continuum), with a closed-shell stand-in for the centre, 6 runs (55 to 59 atoms): 1,081 to 1,801 s each on 32 vCPUs (AMD EPYC, Intel Xeon).", "def2-TZVPD single points in PySCF, in three functionals in SMD water, 2 runs (55 atoms): 1,818 to 2,302 s each on 16 vCPUs (AMD EPYC, Intel Xeon).", "def2-TZVPD single points in PySCF, in three functionals in SMD water, 4 runs (58 to 59 atoms): 938 to 1,741 s each on 32 vCPUs (AMD EPYC, Intel Xeon).", "vibrations with outer waters by B3LYP-D4 in C-PCM water, in PySCF, 13 runs (43 to 59 atoms): 1,061 to 4,282 s each on 32 vCPUs (AMD EPYC, Intel Xeon).", "def2-TZVPD single points in PySCF, in three functionals in SMD water, 3 runs (43 atoms): 897 to 1,159 s each on 8 vCPUs (AMD EPYC).", "relaxation of the likeliest forms by B3LYP-D4 in C-PCM water, in PySCF, 2 runs (23 to 26 atoms): 250 to 1,782 s each on 16 vCPUs (AMD EPYC).", "relaxation with outer waters by B3LYP-D4 in C-PCM water, in PySCF, 4 runs (59 atoms): 1,470 to 4,014 s each on 32 vCPUs (AMD EPYC)."]}